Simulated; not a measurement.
{"formula": "Y2RhB10", "space_group": "Pbam", "property": "surface energy and work function", "of": {"face": "(1 0 0)", "terminations": ["B, with Rh at 0.30 Å beneath it as cut", "B, with B at 0.11 Å and Y at 0.47 Å beneath it as cut"]}, "method": {"name": "r²SCAN on a slab", "program": "dft", "known_error": "In our r²SCAN tests, work functions were 0.2 eV too low on average and up to 0.7 (37 faces of 16 crystals), and five elements' mean surface energies within 21% of measurement; compounds' are untested."}, "notes": ["The surface stress is rough: in our test on one face of a metal, it went from 0.8 to 1.9 N/m with the mesh and the thickness.", "The cut breaks 42.6 Y–B (2.86 to 3.04 Å), 10.7 B–B (1.65 to 1.77 Å), 6.4 Rh–B (2.21 Å) and 4.3 Y–Rh (3.08 Å) bonds per nm², for the two new faces together.", "The slab's two sides differ, so its energy and stress are their means, and any pair of numbers is in the order of the terminations.", "The slab is bare and stoichiometric. A learned potential (PET-OMat) chose its cut and starting positions, from which r²SCAN relaxed it, with its middle held. A reconstruction may have been missed, and no other thickness was tried."], "values": {"mean_surface_energy_J_per_m2": 2.63, "work_function_eV": [4.76, 4.16], "mean_tensile_surface_stress_averaged_over_directions_N_per_m": 0.7, "outer_atoms_move_out_from_slab_middle_A": [{"B": -0.31}, {"B": 0.0}]}, "structure": {"cell": {"a": 5.66, "b": 11.291, "c": 4.155}, "sites": [["Y", "4g", 0.2017, 0.3643, 0], ["Rh", "2b", 0, 0, 0.5], ["B", "4h", 0.0537, 0.1924, 0.5], ["B", "4h", 0.1194, 0.5424, 0.5], ["B", "4h", 0.1385, 0.6975, 0.5], ["B", "8i", 0.2183, 0.1186, 0.1988]], "relaxed_in": "r²SCAN", "starting_structure": "a calculated one from the Alexandria database", "slab": {"atoms": 52, "thickness_A": 11.3, "surface_cell": {"a": 4.16, "b": 11.29, "gamma": 90.0}}}, "ground_state": {"method": "r²SCAN", "program": "dft", "energy_above_hull_meV_per_atom": 0, "magnetic_order": "none"}, "notes_on_the_results": {"notes": ["Another cut of this face gives 2.51 J/m², as the mean of its two sides."]}, "run_times": {"this_property": ["The learned potential PET-OMat, first guess at the structure, which DFT may not use (26 atoms): 9 s on 4 vCPUs (AMD EPYC).", "The learned potential PET-OMat, screening and relaxations of candidate slabs, 4 runs: from 90 s (at most 112 atoms, 1 face) to 5.3 min (at most 112 atoms, 12 faces) on 16 vCPUs, summing to 13 min.", "r²SCAN relaxation in a fixed cell, 4 runs (cell with vacuum): from 18 s (26 atoms, 63 k-points, 6 steps) to 6.0 min (104 atoms, 20 k-points, 7 steps) on 16 vCPUs (Intel Xeon), summing to 14 min.", "r²SCAN single point, 8 runs: from 30 s (26 atoms, 780 k-points) to 2.3 min (104 atoms, 35 k-points, cell with vacuum) on 16 vCPUs (Intel Xeon), summing to 10 min.", "Together these used 9.8 vCPU-hours.", "These runs were for 4 cuts of its faces together."]}}